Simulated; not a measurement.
{"formula": "YOF", "space_group": "F-43m", "property": "infrared spectrum", "method": {"name": "r²SCAN, from the harmonic vibrations at Γ and the Born charges", "program": "dft", "known_error": "In our tests of r²SCAN on 200 measured infrared and Raman lines of 41 crystals, half of the frequencies were within 1.6% and nine in ten within 7%, soft ones worst, but no intensity was compared with a measurement."}, "notes": ["By symmetry, the optical modes are 2T2, seen in both Raman and infrared spectra.", "Only a few kinds of bond are examined in naming a mode's motion, so it may also stretch others.", "The lines are at their harmonic, transverse frequencies. Stability away from Γ wasn't calculated. Intensities are areas, averaged over directions and for a mole of the formula as it's written. A relative one has the largest as 100. Only the main shares of the kinetic energy are given.", "The remaining notes are on the crystal's structure and ground state.", "The gap in r²SCAN is typically 20 to 30% too narrow, by our tests."], "values": {"infrared_active_lines": 2, "strongest_line_cm-1": 268, "its_intensity_km_per_mol": 1620, "total_intensity_km_per_mol": 1770, "highest_polar_longitudinal_frequency_cm-1": 564, "lines": [{"frequency_cm-1": 268, "symmetry": "T2", "relative_intensity": 100, "raman_active": true, "kinetic_energy": "F 43%, O 29%, Y 28%", "motion": "stretches Y–F and Y–O"}, {"frequency_cm-1": 434, "symmetry": "T2", "relative_intensity": 9, "raman_active": true, "kinetic_energy": "O 58%, F 41%"}]}, "structure": {"cell": {"a": 5.382}, "sites": [["Y", "4a", 0, 0, 0], ["O", "4c", 0.25, 0.25, 0.25], ["F", "4d", 0.75, 0.75, 0.75]], "relaxed_in": "r²SCAN", "starting_structure": "a calculated one from the Materials Project"}, "ground_state": {"method": "r²SCAN", "program": "dft", "energy_above_hull_meV_per_atom": 47, "magnetic_order": "none"}, "notes_on_the_results": {"notes": ["The Born charges, as means over directions and each element's atoms, are 3.78 for Y, −2.28 for O and −1.50 for F. A flat surface's strongest phonon polariton, at which the permittivity is −1, lies at 519 cm⁻¹.", "The remaining notes are on the crystal's structure and ground state.", "The crystal lies 47 meV per atom above another structure of this formula, a measured one (COD 2106385) in space group R-3m."]}, "run_times": {"this_property": ["r²SCAN DFPT Γ-point phonons, permittivity and Born charges with their ground state (3 atoms, 6×6×6 k-mesh, further k-points of its own for the field's response): 9 s on 4 vCPUs (AMD EPYC)."]}}